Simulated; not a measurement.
{"fragment": "Co(Me-amd)", "formula": "CoC4H9N2", "abbreviations": {"Me-amd": "N,N'-dimethylacetamidinate, C4H9N2"}, "face": "CoSi(100)", "about": "Part of a network of reactions for the thermal atomic layer deposition of CoSi on itself. The slab was cut from the crystal at rev-vdW-DF2's lattice (a = 4.419 Å), and is 7.5 Å thick, with its lowest 50% of atoms held and Co and Si outermost. In rev-vdW-DF2 it had the lowest surface energy, by only 1 to 3%, of 29 endings of 6 low-index faces that aren't polar, each in its smallest cell, at chemical potentials midway between those of the film's equilibria with its two neighbouring solids. In rev-vdW-DF2's tests of this slab with Cl, CO and an adatom, a finer k-mesh than the energies' moved an energy of adsorption by up to 0.008 eV (0.5%), a wider cell (where the site was the same) by 0.005 eV (0.3%), and more held layers by 0.01 eV (0.7%), where the percentages are of those energies' mean size. The clean slab has no moment in rev-vdW-DF2, but r²SCAN+rVV10 has a magnetic state that is 20 meV an atom lower, which isn't used.", "method": "Plane-wave PAW DFT. rev-vdW-DF2 made the structures and vibrations, from starts that learned potentials proposed, and r²SCAN+rVV10, optB88-vdW and RPBE are single points on those structures. optB88-vdW is close kin to rev-vdW-DF2, so their agreement shows little, and RPBE has no dispersion, so it binds large fragments too weakly. A star marks what is adsorbed. Each fragment is alone in its cell on a clean face, where a film that grows is crowded and rough. Energies are electronic, with no zero-point energy unless they say so. The slab is Co48Si48, with its lowest 48 atoms held, in a cell of 1.17 nm² by 25 Å, with a dipole correction. Its k-mesh is 2×2 shifted for structures and 3×3 for energies, which are extrapolated from a Gaussian smearing of 0.2 eV. Each energy had a search for lower electronic states. rev-vdW-DF2's also tested for a magnet, and the other methods have spin only where it found one. Free molecules and solids were relaxed in rev-vdW-DF2 too, in cells and meshes of their own, and each method has one cutoff for them and the slab. Atoms count as bonded within 1.22 times the sum of their covalent radii plus 0.1 Å, and hollows of different stacking aren't told apart. Wavenumbers are with the slab held still, so by the reduced mass the stretch of a bond to one of its atoms is too low, by up to about half where that atom is much the lighter.", "search": "The learned potential PET-MAD relaxed 112 starts, which were made by docking it at random sites. It then tried 96 changes to the lowest. Another learned potential relaxed 144 more starts. DFT relaxed 5 of the proposed structures.", "known_errors": ["Against 9 binding energies of H, O and small molecules on Ru, Rh and Ir, derived from measurements, the mean absolute error was 0.33 eV (29% of the mean size) in rev-vdW-DF2, 0.49 (43%) in r²SCAN+rVV10, 0.33 (29%) in optB88-vdW and 0.29 (25%) in RPBE. In rev-vdW-DF2, all of them were too strong. RPBE's error is mostly that of NH₃ and two alkanes, which it binds too weakly or not at all. In rev-vdW-DF2, 7 differences between them of over 0.2 eV (0.61 on average) were 25% off, and 100% had the right sign. So rev-vdW-DF2 missed our pass mark (0.2 eV and 25%, with differences under 50% off and 85% right in sign). Trends between faces are barely tested. No measured case had a halogen, a precursor or a large ligand, or was on Mo or a compound.", "In all 26 whole reactions that were checked against tabulated enthalpies (of metal halides, carbonyls and RuO₄), all four methods put the way from the gaseous precursor to the film too far uphill, by a mean 1.6 to 1.9 eV a molecule (47% to 57% of the mean size). Their spread doesn't show this error, and how it's shared among the steps is unknown.", "A random 75 early fragments were searched again, about three times as hard and from another seed. In rev-vdW-DF2 that found a state over 0.1 eV lower (3% of a mean formation energy) in 6 of them, by at most 0.8 eV. The larger ones among them had had about 50 to 65 starts on PET-MAD, where later ones have 112."], "formation_energy_eV": {"reaction": "Co(solid) + 4 CH4(g) + 2 NH3(g) → Co(Me-amd)* + 6.5 H2(g)", "rev-vdW-DF2": 3.18, "r²SCAN+rVV10": 3.87, "optB88-vdW": 3.03, "RPBE": 5.14, "range": "2.11 eV, 55% of their mean size (0.84 eV without RPBE)", "signs": "agree"}, "in_rev-vdW-DF2": {"bonded": "Co to 3 Co and 2 Si; N to 1 Co; N to 1 Si", "bonds_to_the_slab_Å": {"Co1–Si(s)": [2.16, 2.22], "Co1–Co(s)": [2.53, 2.56, 2.58], "N6–Co(s)": [1.99], "N12–Si(s)": [1.87]}, "own_bonds_Å": {"Co1–N6": 2.04, "C2–N6": 1.49, "N6–C7": 1.37, "C7–C8": 1.5, "C7–N12": 1.33, "N12–C13": 1.47}, "bader_charge_e": -0.8, "bader_charges_e": {"Co1": -0.12, "C2": 0.29, "N6": -1.08, "C7": 0.94, "C8": 0.02, "N12": -1.37, "C13": 0.32}, "work_function_eV": {"clean": 4.79, "with_it": 3.49}, "d_band_centre_of_the_bonded_atoms_when_clean_eV": -1.15, "moment_of_the_cell_μB": 1.5, "largest_move_of_a_slab_atom_Å": 0.25, "poses_and_their_eV_above_it_on_the_structures_mesh": [["Co to 3 Co and 2 Si; N to 1 Co; N to 1 Si", 0.0], ["Co to 3 Co and 2 Si; N to 1 Co; N to 1 Si", 0.14], ["Co to 3 Co and 2 Si; N to 1 Si; N to 1 Co", 0.15], ["Co to 3 Co and 2 Si; N to 1 Co", 0.48], ["Co to 2 Co and 2 Si; N to 1 Co", 0.52]], "structure_Å": "Co1 0.00 0.00 1.07; C2 0.31 -2.20 2.79; H3 1.16 -2.40 2.12; H4 0.64 -1.51 3.58; H5 0.00 -3.15 3.25; N6 -0.80 -1.64 1.97; C7 -1.96 -1.36 2.64; C8 -1.94 -1.19 4.14; H9 -2.11 -2.16 4.64; H10 -2.74 -0.51 4.46; H11 -0.98 -0.80 4.48; N12 -3.11 -1.28 1.97; C13 -4.36 -1.06 2.70; H14 -5.20 -1.25 2.01; H15 -4.46 -0.02 3.06; H16 -4.46 -1.76 3.54; Co(s) -1.59 0.25 -0.88; Si(s) 0.63 -0.72 -0.87; Si(s) 0.05 2.01 0.13; Co(s) 2.16 0.85 0.00; Co(s) -0.86 -2.22 0.06; Si(s) -3.06 -1.24 0.11"}, "notes_on_the_results": {"doubts": ["It has a moment, but r²SCAN+rVV10 would make the whole slab a magnet. So that method ran without spin, and its energy includes rev-vdW-DF2's change with spin, of -0.04 eV."]}, "run_times": ["a search for a fragment's poses with the learned potential PET-MAD (112 atoms): 1,343 s on 16 vCPUs (Intel Xeon).", "relaxations with a learned potential, and not DFT (112 atoms): 28 s on one shared H100.", "rev-vdW-DF2 relaxation of a slab, 6 runs (96 to 112 atoms): 26 to 480 s each on 16 vCPUs (AMD EPYC).", "rev-vdW-DF2 single point on a slab, with a search for lower electronic states, 3 runs (96 to 112 atoms): 18 to 381 s each on 16 vCPUs (AMD EPYC, Intel Xeon).", "r²SCAN+rVV10 single point on a slab, with a search for lower electronic states, 2 runs (96 to 112 atoms): 173 to 1,133 s each on 16 vCPUs (AMD EPYC, Intel Xeon).", "optB88-vdW single point on a slab, with a search for lower electronic states (96 atoms): 42 s on 16 vCPUs (AMD EPYC).", "RPBE single point on a slab, with a search for lower electronic states (96 atoms): 36 s on 16 vCPUs (AMD EPYC).", "rev-vdW-DF2 single point on a slab, with a search for lower electronic states (112 atoms): 747 s on 32 vCPUs (AMD EPYC).", "rev-vdW-DF2 force constants of an adsorbate by finite differences in the DFT code, 3 runs (112 atoms): 2,379 to 7,402 s each on 16 vCPUs (Intel Xeon).", "optB88-vdW single point on a slab, with a search for lower electronic states (112 atoms): 1,965 s on 32 vCPUs (Intel Xeon).", "RPBE single point on a slab, with a search for lower electronic states (112 atoms): 1,261 s on 32 vCPUs (AMD EPYC)."]}